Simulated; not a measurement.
{"material": "amorphous GeO₂", "defect": "Cl in place of O", "method": "These results are calculated by density functional theory, in the hybrid HSE06 unless a key names another functional. The film is modelled by 6 periodic cells, with no surface, which were chosen from 11 for a low energy and a wide gap. First the learned potential PET-MAD-S 1.6 quenched them from the melt at about 60 K/ps, with springs to keep hot anions from pairing. r²SCAN then aged each by keeping whichever of over 100 local disturbances lowered it, and r²SCAN+rVV10 relaxed it to zero stress. Plain r²SCAN then relaxed its atoms once more. Each site is a random O atom of a cell. The film only relaxes about the defect, and isn't melted or annealed with it, so an impurity that was there during growth may be bonded otherwise. Our plane-wave PAW DFT code relaxed each charge at fixed volume and spin, first in r²SCAN (500 eV) from distorted starts and from the neighbouring charges' structures, and then in HSE06 (450 eV) from the best of those, at the k-point (¼, ¼, ¼), with Γ too for the band edges. Spin–orbit coupling and zero-point motion are left out. Charged cells have Kumagai and Oba's correction, and vertical levels that of Gake et al., both in our own code, with the film's dielectric constants from perturbation theory in r²SCAN, at Γ in one to three of its cells.", "known_error": "In our tests, mostly on vacancies, H and main-group guests in oxides and nitrides, a site's thermodynamic level in HSE06 moved by 0.05 eV in VASP at the same structures (root mean square), by 0.2 in a cell four times as large, and by 0.2 with 60% more starts, which moved a mean of six sites by 0.1. Most hardly moved, and a few by 1 eV or more. Those starts moved HSE06's vertical levels by 0.4 eV, and formation energies in both HSE06 and r²SCAN by 0.2, apart from two sites in Si₃N₄. Where we compared them, HSE06's gaps of such cells lay from about 1.5 eV under measured ones (SiO₂ and AlN) to about 1 over (Nb₂O₅), so whether a level near an edge is in a real film's gap isn't settled.", "check_against_measurements": "In HSE06, eleven vertical levels in amorphous oxides were 0.9 eV from measured absorption, photoemission and detrapping energies (root mean square), which misses our bar of 0.6, though an absorption also has the attraction that these leave out. The error in a change was 1.2 eV, against 2.1 for predicting none. HSE06's thermodynamic levels in two silicate glasses failed against redox potentials in melts: under 80% of pairs were in order, and changes were worse than predicting none. A melt compensates each charge and these cells don't, and the errors follow the defect's charge, by about 1 eV for each unit.", "warnings": [], "definitions": "A level is the Fermi level at which two relaxed charges are equal in energy, whatever barrier lies between them. A vertical level keeps the atoms of its first charge, and has no attraction between electron and hole. Each method's edges are its own highest filled and lowest empty levels of the same cell with nothing added. They can be tail states, and they and the film's own traps can lie on the miscoordinated atoms that a fast quench leaves. U is the level at which a charge gains an electron less that at which it loses one. It is given only at sites where every carrier is on or beside the defect, so its mean needn't be the difference of the mean levels. A carrier counts as spread if under about half of it lies in a sphere of 15 atoms' volume. So small a cell can't hold a shallow, hydrogen-like state. A state with no unpaired electron is spin-restricted. Each method has its own state of each charge, which is the lowest that it found, except that one with a spread carrier has to be 0.7 eV lower to count, and one with a carrier trapped elsewhere 0.5 eV. Charges that weren't tried can be lower, as the film itself can trap further carriers. A bond is any contact within 0.45 Å of the covalent radii's sum that no third atom bridges at over 80°. Formation energies have the Fermi level at the method's own valence edge, and exchange atoms with Cl₂ molecules and O₂ molecules. They leave out what the glass itself gained, where undoing the defect shows a gain.", "charges_tried": ["+1", "0", "−1"], "sites": 6, "levels": [{"charges": "+1/0", "above_valence_edge_in_hse06_ev": {"mean": 4.01, "standard_deviation": 0.26, "sites": 6}, "below_conduction_edge_in_hse06_ev": {"mean": 1.21, "standard_deviation": 0.16, "sites": 6}, "above_valence_edge_by_site_in_hse06_ev": [4.45, 4.19, 3.86, 3.96, 3.83, 3.8], "above_valence_edge_where_all_carriers_are_on_or_beside_the_defect_in_hse06_ev": {"mean": 4.21, "standard_deviation": 0.35, "sites": 2}, "above_valence_edge_in_r2scan_ev": {"mean": 3.01, "standard_deviation": 0.24, "sites": 6}, "notes_on_hse06": ["At 4 of the 6 sites a carrier lies mainly on the film's atoms beyond the defect's first neighbours at charge 0, in a trap that the film has anyway or that the defect made.", "At 2 of the 6 sites the spin changes on the atoms beside the Cl, and hardly on the Cl itself."]}, {"charges": "0/−1", "above_valence_edge_in_hse06_ev": {"mean": 3.74, "standard_deviation": 0.25, "sites": 6}, "below_conduction_edge_in_hse06_ev": {"mean": 1.49, "standard_deviation": 0.24, "sites": 6}, "above_valence_edge_by_site_in_hse06_ev": [3.8, 3.81, 3.8, 3.57, 4.09, 3.35], "above_valence_edge_where_all_carriers_are_on_or_beside_the_defect_in_hse06_ev": {"mean": 3.57, "sites": 1}, "above_valence_edge_in_r2scan_ev": {"mean": 2.81, "standard_deviation": 0.24, "sites": 6}, "notes_on_hse06": ["At 3 of the 6 sites a carrier lies mainly on the film's atoms beyond the defect's first neighbours at charge 0 and −1, in a trap that the film has anyway or that the defect made.", "At 1 of the 6 sites a carrier lies mainly on the film's atoms beyond the defect's first neighbours at charge −1, in a trap that the film has anyway or that the defect made.", "At 1 of the 6 sites a carrier lies mainly on the film's atoms beyond the defect's first neighbours at charge 0, in a trap that the film has anyway or that the defect made.", "At 1 of the 6 sites the spin changes on the atoms beside the Cl, and hardly on the Cl itself."]}, {"charges": "+1/−1", "above_valence_edge_in_hse06_ev": {"mean": 3.88, "standard_deviation": 0.2, "sites": 6}, "below_conduction_edge_in_hse06_ev": {"mean": 1.35, "standard_deviation": 0.12, "sites": 6}, "above_valence_edge_by_site_in_hse06_ev": [4.13, 4.0, 3.83, 3.76, 3.96, 3.57], "above_valence_edge_where_all_carriers_are_on_or_beside_the_defect_in_hse06_ev": {"mean": 3.88, "standard_deviation": 0.17, "sites": 2}, "above_valence_edge_in_r2scan_ev": {"mean": 2.91, "standard_deviation": 0.18, "sites": 6}, "notes_on_hse06": ["At 4 of the 6 sites a carrier lies mainly on the film's atoms beyond the defect's first neighbours at charge −1, in a trap that the film has anyway or that the defect made."]}], "vertical_levels": [{"from_charge": "0", "to_charge": "+1", "above_valence_edge_in_hse06_ev": {"mean": 1.57, "standard_deviation": 0.17, "sites": 2}, "below_conduction_edge_in_hse06_ev": {"mean": 3.7, "standard_deviation": 0.02, "sites": 2}, "above_valence_edge_by_site_in_hse06_ev": [1.69, null, null, 1.45, null, null], "notes_on_hse06": ["At 4 of the 6 sites there is no value, as a carrier lay away from the defect, the orbital nearest the gap wasn't the defect's, the changed state wasn't found on it, or a calculation failed. The mean leaves such sites out."]}, {"from_charge": "0", "to_charge": "−1", "above_valence_edge_in_hse06_ev": {"mean": 5.48, "standard_deviation": 0.24, "sites": 2}, "below_conduction_edge_in_hse06_ev": {"mean": -0.21, "standard_deviation": 0.05, "sites": 2}, "above_valence_edge_by_site_in_hse06_ev": [5.65, null, null, 5.31, null, null], "notes_on_hse06": ["At 2 of the 6 sites it lies within the conduction band.", "At 4 of the 6 sites there is no value, as a carrier lay away from the defect, the orbital nearest the gap wasn't the defect's, the changed state wasn't found on it, or a calculation failed. The mean leaves such sites out."]}, {"from_charge": "−1", "to_charge": "0", "above_valence_edge_in_hse06_ev": {"mean": 1.49, "standard_deviation": 0.14, "sites": 2}, "below_conduction_edge_in_hse06_ev": {"mean": 3.73, "standard_deviation": 0.26, "sites": 2}, "above_valence_edge_by_site_in_hse06_ev": [null, 1.39, null, 1.59, null, null], "notes_on_hse06": ["At 4 of the 6 sites there is no value, as a carrier lay away from the defect, the orbital nearest the gap wasn't the defect's, the changed state wasn't found on it, or a calculation failed. The mean leaves such sites out."]}], "u_by_charge_in_hse06_ev": {"0": {"mean": -0.39, "sites": 1}}, "states_in_hse06": [{"charge": "+1", "sites_where_it_is_the_lowest_of_the_charges_tried_somewhere_in_the_gap": 6, "sites_by_unpaired_electrons": {"0": 6}, "bonds_of_the_added_Cl": {"Ge": {"mean_number": 1.3, "mean_length_angstrom": 2.2}}, "formation_energy_in_hse06_ev": {"mean": -0.94, "standard_deviation": 0.45, "sites": 6}, "formation_energy_in_r2scan_ev": {"mean": -0.14, "standard_deviation": 0.46, "sites": 6}}, {"charge": "0", "sites_by_where_its_carriers_lie": {"some trapped elsewhere in the film": 4, "on or beside the defect": 2}, "sites_where_it_is_the_lowest_of_the_charges_tried_somewhere_in_the_gap": 1, "sites_by_unpaired_electrons": {"1": 6}, "sites_by_element_with_most_spin": {"Ge": 6}, "the_guests_spin_and_bonds_are_of": "the 2 of these sites with no carrier elsewhere", "spin_on_the_added_Cl_where_the_state_has_unpaired_electrons": {"mean": 0.08, "standard_deviation": 0.02, "sites": 2}, "bonds_of_the_added_Cl": {"Ge": {"mean_number": 1.0, "mean_length_angstrom": 2.14}}, "formation_energy_in_hse06_ev": {"mean": 3.07, "standard_deviation": 0.52, "sites": 6}, "formation_energy_in_r2scan_ev": {"mean": 2.86, "standard_deviation": 0.54, "sites": 6}}, {"charge": "−1", "sites_by_where_its_carriers_lie": {"some trapped elsewhere in the film": 4, "on or beside the defect": 2}, "sites_where_it_is_the_lowest_of_the_charges_tried_somewhere_in_the_gap": 6, "sites_by_unpaired_electrons": {"0": 6}, "the_guests_spin_and_bonds_are_of": "the 2 of these sites with no carrier elsewhere", "bonds_of_the_added_Cl": {"Ge": {"mean_number": 1.0, "mean_length_angstrom": 2.23}}, "formation_energy_in_hse06_ev": {"mean": 6.81, "standard_deviation": 0.69, "sites": 6}, "formation_energy_in_r2scan_ev": {"mean": 5.67, "standard_deviation": 0.67, "sites": 6}}], "film": {"cells": 6, "atoms_in_a_cell": {"Ge": 36, "O": 72}, "atoms_of_all_its_cells_by_number_of_bonds_in_r2scan": {"Ge": {"4": 215, "5": 1}, "O": {"2": 431, "3": 1}}, "density_in_r2scan_rvv10_g_per_cm3": 3.62, "static_dielectric_constant_in_r2scan": 5.36, "electronic_dielectric_constant_in_r2scan": 2.6, "gap_in_hse06_ev": 5.22, "gap_in_r2scan_ev": 3.94, "cells_found_to_trap_one_hole_stably_with_nothing_added_in_hse06": "6 of 6", "level_of_that_hole_above_valence_edge_in_hse06_ev": {"mean": 0.5, "standard_deviation": 0.11, "sites": 6}, "cells_found_to_trap_one_electron_stably_with_nothing_added_in_hse06": "1 of 6"}, "run_times": ["a batch of r²SCAN relaxations in our DFT code, 94 runs (108 atoms): 17 to 1,158 s each on 16 vCPUs (AMD EPYC, Intel Xeon).", "a batch of r²SCAN single points in our DFT code, 6 runs (108 atoms): 11 to 20 s each on 16 vCPUs (AMD EPYC).", "a batch of HSE06 relaxations in our DFT code, 34 runs (2 to 108 atoms): 10 to 1,428 s each on 16 vCPUs (AMD EPYC, Intel Xeon).", "a batch of HSE06 single points in our DFT code, 9 runs (108 atoms): 38 to 893 s each on 16 vCPUs (AMD EPYC)."]}